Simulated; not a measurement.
{"formula": "BiMn7O12", "space_group": "C2/m", "property": "orbital make-up of the electronic states", "method": {"name": "r²SCAN+U (U = 1.7 eV on Mn), with Löwdin's projections of the states", "program": "our DFT code", "known_error": "In our tests on eleven compounds of Cr to Ni, VASP's U, which acts on other orbitals than our DFT code's, gave the d states 1 to 9 points more of the valence edge, in one made the lowest empty state another band's, and moved the d states' centre up by up to 0.4 eV and the anion's p down by up to 0.6 in the five where those were compared, while another choice of orbitals often changes a share by 10 to 60% of itself."}, "notes": ["Our DFT code projects the states on free atoms' orbitals, made orthogonal by Löwdin's method, and our own script averages over energy, so counts and shares are approximate.", "A shell's centre is the mean energy of the middle 80% of its filled states, over all its element's atoms, and its marks are the means around their 10% and 90% points. Its count includes its share of the bonds, so a formally empty shell has one too.", "What a shell has below the lowest energy that is counted, as in the 2s bands of N, O and F, is left out, so its count can be short.", "Energies are from the Fermi level, and states are counted down to −12 eV, or −17 for Bi 6s. A shell may have gaps between its marks, so its centre is a mean and needn't be a level. Weight in a distant band can pull a mark far out, and the centre too.", "The U lowers the filled states of the shell that it acts on and raises the empty ones, so these figures depend on its size.", "Densities of states are of both spins, and are converged to about 5%, except beside narrow peaks and in dips. Those at the Fermi level are averaged over about 0.1 eV, so beside a steep edge they take in its tail.", "The rest of the states lies in shells that aren't named, such as most elements' outer s, or in no orbital, as between the atoms. Most metals' empty p shells aren't projected on, so their neighbours' counts and shares take in part of that weight.", "These states are calculated without spin–orbit coupling, which would split Bi 6p.", "The remaining notes are on the crystal's structure and ground state.", "r²SCAN+U can choose the wrong magnetic order, or give one to a crystal that really has none."], "caution": "The crystal's structure or ground state is in some doubt; see the notes after the results.", "structure": {"cell": {"a": 10.543, "b": 7.459, "c": 7.512, "beta": 134.97}, "sites": [["Bi", "2a", 0, 0, 0], ["Mn", "2b", 0, 0.5, 0], ["Mn", "2c", 0, 0, 0.5], ["Mn", "2d", 0, 0.5, 0.5], ["Mn", "4e", 0.25, 0.25, 0], ["Mn", "4f", 0.25, 0.25, 0.5], ["O", "4i", 0.306, 0, 0.135], ["O", "4i", 0.3114, 0, 0.49], ["O", "8j", 0.0035, 0.1755, 0.313], ["O", "8j", 0.1751, 0.3095, 0.1664]], "relaxed_in": "r²SCAN+U (U = 1.7 eV on Mn)", "starting_structure": "a calculated one from the Materials Project"}, "values": {"filled_shells": {"Bi 6s": {"electrons_per_atom": 1.9, "centre_eV": -10.44, "lower_mark_eV": -11.5, "upper_mark_eV": -3.6}, "Bi 6p": {"electrons_per_atom": 1.3, "centre_eV": -5.36, "lower_mark_eV": -7.3, "upper_mark_eV": -2.8}, "Mn 3d": {"electrons_per_atom": 4.9, "centre_eV": -4.7, "lower_mark_eV": -7.0, "upper_mark_eV": -2.0}, "O 2p": {"electrons_per_atom": 5.1, "centre_eV": -4.54, "lower_mark_eV": -6.9, "upper_mark_eV": -2.3}}, "states_at_the_fermi_level_per_eV_per_atom": 0.13, "mean_states_per_eV_per_atom_in_ranges_from_the_fermi_level": {"−1.5 to 0 eV": 0.14, "−0.3 to 0 eV": 0.12, "0 to 0.3 eV": 0.13, "0 to 1.5 eV": 0.2}, "shares_at_the_fermi_level_percent": {"Mn 3d": 51, "O 2p": 41, "the rest": 8}, "states_at_the_fermi_level_per_eV_per_atom_of_its_element": {"Bi 6s": 0.001, "Bi 6p": 0.006, "Mn 3d": 0.2, "O 2p": 0.091}}, "ground_state": {"method": "r²SCAN+U", "program": "our DFT code", "energy_above_hull_meV_per_atom": 34, "magnetic_order": "ferromagnetic", "kind_of_order_is_decided_in_this_method": false}, "notes_on_the_results": {"notes": ["Within 1.5 eV of the Fermi level the density of states, per eV and atom and averaged over about 0.1 eV, is highest (0.32) at +1.10 eV. Within 1.5 eV of the Fermi level it is lowest (0.039) at −1.35 eV.", "The remaining notes are on the crystal's structure and ground state.", "The electrons with a U may settle in several states, and this is the lowest that a search found in this cell.", "The crystal comes out as a metal with its U, which suits insulators: a U favours moments, and an order of charges or orbitals that would open a gap can be missed."]}, "run_times": {"this_property": ["Our DFT code, r²SCAN+U single point with density of states (20 atoms, 7×7×7 k-mesh, 13×13×13 k-mesh for the density of states, spin-polarised): 3.0 min on 16 vCPUs (AMD EPYC)."]}}